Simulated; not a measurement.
{"formula": "NiTeO4", "space_group": "Imma", "property": "relaxed structure and formation energy", "method": {"name": "r²SCAN+U (U = 2.4 eV on Ni)", "program": "our DFT code", "known_error": "On oxides and halides with a U in our tests, it missed measured formation enthalpies by 0.03 eV per atom and volumes by 1% on average. Its competing phases and elements may have used any of our builds. Put on one zero, their energies agreed within 0.13 meV per atom in nine of ten, but about one magnetic run in fifty ended in another state."}, "notes": ["A learned potential took the relaxation's first steps, and DFT finished it. No distortion of lower symmetry was looked for, except any that an order of spins or orbitals brings, so the crystal may be unstable against one.", "The values with spin–orbit coupling rest on a further run, with no atom moved and the spins started along c. All the others leave it out. In our tests on six compounds, our DFT code and VASP differed by 0.01 eV per atom on average in the coupling's effect on the formation energy.", "The hull is built from a list of measured and predicted phases of these elements, in the same method. Most of those were relaxed by a learned potential and then loosely by DFT, which in a few left the potential's cell as it was.", "The energies of the metals with a U, and of O₂, F₂ and Cl₂, each have a shift that is fitted to measured formation enthalpies.", "A label such as O1 counts that element's sites, in the structure's order.", "The formation energy is relative to Ni's fitted energy, trigonal Te and O₂'s fitted energy.", "The relaxed crystal is itself among the listed phases, one from the Materials Project.", "Its gap is called direct or indirect in the zone of the magnetic cell, which is twice as large as the crystal's primitive cell and folds its bands.", "In our tests on oxides of divalent Mn or Ni, the gap in r²SCAN with a U was mostly too narrow, by up to 1.8 eV.", "r²SCAN+U can choose the wrong magnetic order, or give one to a crystal that really has none."], "structure": {"cell": {"a": 6.013, "b": 6.079, "c": 8.602}, "sites": [["Ni", "4c", 0.25, 0.25, 0.25], ["Te", "4a", 0, 0, 0], ["O", "8h", 0, 0.0224, 0.2174], ["O", "8i", 0.2192, 0.25, 0.0024]], "relaxed_in": "r²SCAN+U (U = 2.4 eV on Ni)", "before_relaxation": {"source": "a calculated one from the Alexandria database", "space_group": "Imma", "cell": {"a": 6.098, "b": 6.138, "c": 8.685}, "sites": [["Ni", "4c", 0.25, 0.25, 0.25], ["Te", "4a", 0, 0, 0], ["O", "8h", 0, 0.0226, 0.2182], ["O", "8i", 0.2201, 0.25, 0.0021]]}}, "values": {"formation_energy_eV_per_atom": -1.05, "energy_above_hull_meV_per_atom": 169, "band_gap_eV": 1.76, "gap_is_direct": true, "least_direct_gap_eV": 1.76, "density_g_per_cm3": 5.29, "volume_Å3_per_atom": 13.1, "magnetic_order": "antiferromagnetic", "kind_of_order_is_decided_in_this_method": true, "net_moment_μB_per_formula_unit": 0.0, "formation_energy_with_spin_orbit_eV_per_atom": -1.039, "band_gap_with_spin_orbit_eV": 1.77, "dimensions_of_bonding": 3, "is_polar": false, "nearest_neighbours_Å": {"Te–O": 1.88, "Ni–O": 2.06}, "neighbours": {"Ni": "6 O (4 at 2.06 and 2 at 2.14 Å) [NiO₆ octahedron, angles 79 to 101°]", "Te": "6 O (2 at 1.88 and 4 at 2.01 Å) [TeO₆ octahedron, angles 82 to 98°]", "O1": "1 Te at 1.88 Å and 2 Ni at 2.06 Å", "O2": "2 Te at 2.01 Å and 1 Ni at 2.14 Å"}, "shortest_distances_of_other_pairs_Å": {"Ni–Ni": 3.01}, "lowest_mixture_of_other_formulas": [{"formula": "Ni3TeO6", "space_group": "R3", "share_of_atoms": 0.556, "formation_energy_eV_per_atom": -1.263, "structure_is_from": "the Materials Project"}, {"formula": "TeO3", "space_group": "R-3c", "share_of_atoms": 0.444, "formation_energy_eV_per_atom": -1.043, "structure_is_from": "the Materials Project"}], "energy_above_that_mixture_meV_per_atom": 115}, "notes_on_the_results": {"notes": ["Through its 6 O, Ni shares edges with 2 Ni and 4 Te. Through its 6 O, Te shares edges with 4 Ni and 2 Te.", "The crystal lies 169 meV per atom above another structure of this formula, one from the Materials Project in space group P2_1/c. That structure has a formation energy of −1.219 eV per atom and 11.0 Å³ per atom, and is listed with 12 atoms in its primitive cell. On its own mesh of k-points, that structure's gap is 1.6 eV in r²SCAN+U (a full calculation may find another magnetic order, and a gap that differs by about 1 eV).", "Occupations of the d shells' natural orbitals, out of 1 for each spin, with U = 2.4 eV on Ni: Ni, majority 1.00 × 3, 0.99 × 2 and minority 1.00, 0.99 × 2, 0.17, 0.14."]}, "run_times": {"relaxation_and_ground_state": ["The learned potential PET-OMat, first guess at the structure, which DFT may not use (12 atoms): 7 s on 4 vCPUs (Intel Xeon).", "Our DFT code, r²SCAN+U single point, 13 runs: from 7 s (12 atoms, 4×4×4 k-mesh, light settings) to 25 s (12 atoms, 6×6×6 k-mesh, spin-polarised) on 4 vCPUs (AMD EPYC), summing to 3.4 min.", "Our DFT code, r²SCAN+U single point, 2 runs (spin-polarised): 11 s (48 atoms, 16 k-points, light settings) and 17 s (24 atoms, 108 k-points) on 16 vCPUs (AMD EPYC).", "Our DFT code, r²SCAN+U relaxation (12 atoms, 72 k-points, spin-polarised, 6 steps): 9 s on 16 vCPUs (AMD EPYC).", "Our DFT code, r²SCAN+U relaxation, 2 runs (12 atoms): 11 s (72 k-points, 2 steps) and 17 s (4×4×4 k-mesh, 8 steps) on 4 vCPUs (AMD EPYC).", "Our DFT code, r²SCAN+U single point with band energies, 3 runs (24 atoms, spin-polarised): from 11 s (24 k-points, bands at 12 k-points) to 26 s (108 k-points, bands at 72 k-points) on 16 vCPUs (AMD EPYC), summing to 51 s.", "Our DFT code, r²SCAN+U+SOC single point with band energies (24 atoms, 24 k-points, bands at 12 k-points): 36 s on 16 vCPUs (AMD EPYC).", "Together these used 49 vCPU-minutes."]}}